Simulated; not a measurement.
{"formula": "NiCl2F2", "space_group": "P4/mbm", "property": "magnetic ground state among collinear orders", "method": {"name": "r²SCAN+U+rVV10 (U = 2.4 eV on Ni)", "program": "dft", "known_error": "On oxides and halides with a U in our tests, it told rightly whether a magnet has a net moment or is an antiferromagnet in 158 of 184, missed measured ordered moments by 0.3 μB on average, and gave an order to 10 of 11 that really have none. Its competing phases and elements may have used any of our builds. Put on one zero, their energies agreed within 0.13 meV per atom in nine of ten, but about one magnetic run in fifty ended in another state."}, "notes": ["The moments are spins alone, and a site's is that within a sphere whose radius is about 0.4 of its atom's shortest bond.", "In our tests on five chlorides and bromides, the gap in r²SCAN with a U was up to 1.5 eV too narrow. We have tested no fluoride, whose gap may be several eV too narrow."], "caution": "Some of these results are doubtful; see the notes after them.", "structure": {"cell": {"a": 5.411, "c": 5.752}, "sites": [["Ni", "2a", 0, 0, 0], ["Cl", "4h", 0.1301, 0.6301, 0.5], ["F", "4g", 0.2957, 0.7957, 0]], "relaxed_in": "r²SCAN+U+rVV10 (U = 2.4 eV on Ni)", "starting_structure": "a calculated one from the Alexandria database"}, "values": {"magnetic_order": "antiferromagnetic", "kind_of_order_is_decided_in_this_method": true, "net_moment_μB_per_formula_unit": 0.0, "site_moments_μB": {"Ni": [1.71, -1.71]}, "list_of_orders": [{"order": "the ground state's order (spins opposed in all of the Ni–Ni pairs at 3.82 Å, none at 5.41 Å and none at 5.74 Å)", "energy_meV_per_magnetic_atom": -38}, {"order": "spins opposed in all of the Ni–Ni pairs at 3.82 Å, none at 5.41 Å and all at 5.74 Å", "energy_meV_per_magnetic_atom": -38}, {"order": "spins opposed in half of the Ni–Ni pairs at 3.82 Å, all at 5.41 Å and none at 5.74 Å", "energy_meV_per_magnetic_atom": -20}, {"order": "spins opposed in half of the Ni–Ni pairs at 3.82 Å, all at 5.41 Å and all at 5.74 Å", "energy_meV_per_magnetic_atom": -20}, {"order": "parallel spins", "energy_meV_per_magnetic_atom": 0}]}, "ground_state": {"method": "r²SCAN+U+rVV10", "program": "dft", "energy_above_hull_meV_per_atom": 292}, "notes_on_the_results": {"notes": ["By their coarse meshes of k-points, the list's energies can be several meV off.", "Another structure of this formula, one from Alexandria in space group C2/m, lies 140 meV per atom below the crystal.", "Spins are opposed in all of the Ni–Ni pairs at 3.83 Å and in none at 5.41 Å. The spins form alternating (100) layers, 2.7 Å apart. The pairs that F bridges at over 140° are Ni–F–Ni at 3.83 Å (159°), all opposed.", "This is the lowest state found from 14 collinear starts. The list's distances and energies, per Ni, are from rougher runs with fewer k-points, on the structure relaxed from parallel spins. With the two compared states relaxed and with the full k-points, this state lies 39 meV per Ni below parallel spins. The list leaves out further states, from −20 up.", "The electrons with a U may settle in several states, and this is the lowest that a search found in this cell. A run that starts from free atoms' orbitals, with high parallel spins, ends instead in another insulating state. That lies 186 meV per atom above the lowest state that a search of the orbitals finds, with both on a starting guess that a learned potential had relaxed and DFT hadn't."]}}